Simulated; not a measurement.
{"material": "amorphous C₇₂Si₂₈ at 2.176 g/cm³", "nominal_atomic_percent": {"C": 72.0, "Si": 28.0}, "how_its_cells_were_made": "Learned potentials (NEPs) cooled 6 melts of about 100 atoms (starting temperature 3700 to 4000 K) at 8.4 to 140 K/ps, at the stated density. Of several coolings of each, the amorphous one of lowest energy was annealed by the learned potential PET-MAD. The amorphous ones were 4 from NEP89. VASP, in r²SCAN+rVV10 without spin, then relaxed each glass's atoms at 0 K. Springs hindered gas molecules from forming while it was hot. The density is an input. So fast a quench leaves far more dangling bonds than a real film has, and the composition may really crystallise or unmix.", "cell": "Number 1 of 4. One cell's values scatter about the glass's.", "atoms_in_the_cell": {"C": 72, "Si": 28}, "structure": {"method": "A learned potential's quench, last relaxed in r²SCAN+rVV10 by our DFT code.", "cubic_cell_side_angstrom": 10.801, "positions_angstrom": {"C": [[9.17, 7.56, 9.64], [10.4, 3.85, 5.37], [3.38, 9.5, 1.32], [9.25, 8.77, 8.9], [1.15, 10.57, 0.28], [9.3, 6.72, 1.0], [1.74, 5.09, 1.25], [0.68, 2.98, 2.07], [8.86, 1.88, 0.76], [4.73, 8.42, 8.94], [10.61, 7.69, 4.89], [2.18, 5.51, 9.44], [5.12, 4.75, 2.38], [4.68, 8.94, 10.23], [9.79, 3.5, 4.11], [7.42, 3.75, 5.13], [1.66, 4.06, 2.36], [2.34, 4.25, 3.52], [3.09, 1.07, 0.68], [5.09, 2.36, 0.44], [7.55, 1.96, 0.16], [7.55, 8.37, 7.02], [1.45, 7.41, 0.74], [1.76, 6.24, 4.87], [7.97, 2.99, 2.75], [8.21, 0.51, 9.16], [8.83, 7.33, 3.31], [0.38, 0.97, 0.48], [0.38, 8.19, 0.18], [2.71, 7.51, 10.75], [8.06, 6.62, 9.81], [5.76, 5.21, 1.05], [0.28, 6.56, 2.76], [1.24, 6.35, 1.62], [7.29, 1.41, 9.66], [2.36, 2.26, 0.5], [10.27, 2.89, 2.8], [5.6, 3.6, 2.96], [9.79, 1.01, 0.13], [9.75, 6.81, 2.39], [8.37, 3.53, 4.0], [2.95, 3.45, 0.05], [9.4, 0.22, 9.85], [4.45, 8.5, 6.12], [0.61, 6.73, 4.16], [6.49, 2.49, 0.91], [2.45, 10.59, 0.85], [9.09, 2.5, 2.04], [1.01, 2.15, 0.97], [7.29, 6.08, 8.81], [3.78, 7.39, 8.62], [6.94, 5.99, 1.28], [7.96, 10.62, 7.86], [8.31, 9.18, 7.98], [5.99, 6.65, 4.22], [0.4, 9.47, 10.47], [6.74, 9.8, 4.37], [8.04, 6.31, 0.47], [10.22, 9.86, 9.41], [4.36, 3.5, 0.05], [4.34, 3.31, 5.94], [4.5, 1.13, 0.63], [5.24, 4.69, 10.66], [1.9, 6.68, 6.34], [2.15, 4.73, 10.74], [6.68, 2.95, 2.19], [9.31, 8.0, 4.47], [2.78, 5.49, 4.17], [2.88, 6.79, 9.56], [3.58, 8.52, 0.23], [9.96, 7.45, 10.8], [6.5, 0.04, 7.3]], "Si": [[3.94, 1.9, 7.22], [6.67, 5.48, 5.54], [2.94, 9.29, 5.15], [9.74, 4.82, 6.91], [1.12, 3.3, 6.31], [7.08, 7.07, 2.78], [5.09, 10.2, 0.78], [9.18, 0.45, 6.49], [2.85, 2.92, 4.84], [4.32, 6.12, 3.4], [5.88, 4.94, 8.97], [6.05, 0.5, 5.33], [5.7, 9.09, 7.44], [7.92, 6.52, 7.1], [0.37, 10.37, 7.61], [4.83, 4.89, 6.82], [8.12, 2.87, 6.74], [6.27, 9.3, 2.61], [1.38, 5.21, 7.68], [5.53, 8.38, 4.67], [3.69, 6.91, 6.85], [1.6, 1.63, 7.91], [0.97, 8.39, 6.22], [6.2, 1.73, 8.12], [3.67, 8.52, 2.97], [3.69, 0.66, 5.19], [8.26, 9.27, 5.36], [5.79, 2.86, 4.76]]}}, "density": {"method": "It's an input.", "g_per_cm3": 2.18}, "pressure": {"method": "The static pressure at that density, in r²SCAN+rVV10 by our DFT code.", "known_error": "It was within 1.5 GPa of VASP's in 19 films. It depends on the quench, and isn't a prediction of a deposited film's stress.", "gpa": -2.9}, "thermal_conductivity": {"method": "Calculated by the harmonic theory of Allen and Feldman, in r²SCAN+rVV10 without spin, by our plane-wave PAW DFT code. That relaxed the cell's atoms again at its volume, to 0.003 eV/Å, and found its force constants by perturbation theory, at 500 eV and the k-point (¼, ¼, ¼). They were interpolated to 4×4×4 wavevectors. The long-ranged forces of the Born charges are left out in this cell, where the filled and empty levels at that k-point, which may be a defect's, lie within 0.5 eV, and the levels there are smeared by 0.05 eV. A mode's diffusivity sums its couplings to the others by the heat flux, and we gave that sum's delta function a Gaussian's standard deviation of 2 meV, which is four spacings of the lower half of the modes. The modes have Bose–Einstein statistics, and the structure is frozen at every temperature. Anharmonicity, the long free paths of sound waves, any electrons' heat and a film's interfaces are left out.", "known_error": "It failed its check, and can read far too low. For 17 films of silicon nitride, silicon and carbon at room temperature, it gave a median 0.7 of the measured value, and 0.4 to 1.0 for eight in ten. It told them apart no better than one constant does. Hydrogenated silicon came out at a third of the measured value, and a bulk diamond-like carbon at under a tenth. Three carbon films read 0.8 to 1.5 at room temperature, and 0.4 to 0.9 at 100 K.", "cautions": ["Some of these results are doubtful; see the notes after them."], "at_300_k_w_per_m_k": 1.04, "along_x_y_and_z_at_300_k_w_per_m_k": [1.17, 1.02, 0.922], "by_temperature_w_per_m_k": {"100 K": 0.392, "150 K": 0.621, "200 K": 0.8, "250 K": 0.936, "300 K": 1.04, "400 K": 1.18, "500 K": 1.27, "600 K": 1.32}, "notes_on_the_results": {"cautions": ["In this cell, halving or doubling the Gaussian changes the value at 100 K by 14%."]}}, "notes_on_the_results": {"remarks": ["2 of the 6 melts ended with crystallites or stacked layers, and are left out."]}, "run_times": ["r²SCAN+rVV10 relaxation, perturbation theory and Allen–Feldman sums in our DFT code (100 atoms): 463 s on 16 vCPUs (AMD EPYC)."]}